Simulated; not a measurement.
{"formula": "Fe4PdPt", "space_group": "F-43m", "property": "magnetic moments under pressure", "method": {"name": "r²SCAN, from cells of slightly less and more volume with the shape and atoms relaxed, at 0 K", "program": "dft", "known_error": "In our tests of r²SCAN on three strongly magnetic metals, the net moment's fall with pressure was within 12% of the measured one in two of them, but three times too small in YFe₂, and in 29 crystals whose d ln m/d ln V was 1 or more, another meta-GGA found no magnetic order in half, and typically differed by a factor of two in the rest."}, "notes": ["The values leave out spin–orbit coupling.", "The remaining notes are on the crystal's structure and ground state.", "r²SCAN puts the magnetic metals Cr, Fe and Co too low in energy beside many of their compounds, so one that has been made can seem unstable, most of all where that element is among its competing phases.", "r²SCAN can give a metal moments that are too large, or that the real one lacks, and can choose the wrong order."], "values": {"log_moment_slope_with_log_volume": 0.48, "hydrostatic_bulk_modulus_GPa": 188}, "structure": {"cell": {"a": 6.781}, "sites": [["Fe", "16e", 0.6247, 0.6247, 0.6247], ["Pd", "4a", 0, 0, 0], ["Pt", "4c", 0.25, 0.25, 0.25]], "relaxed_in": "r²SCAN", "starting_structure": "a calculated one from the Alexandria database"}, "ground_state": {"method": "r²SCAN", "program": "dft", "energy_above_hull_meV_per_atom": 86, "magnetic_order": "ferromagnetic"}, "notes_on_the_results": {"notes": ["With 2% less and more volume (steps of 0.02 in ln V), and the shape and atoms relaxed, in the same magnetic order, the pressure changes by +3.91 and −3.61 GPa, which is a bulk modulus of 188 GPa.", "The integral of the spin density's size, which is 2.20 μB per atom, changes by −1.03% when squeezed and by +0.90% when stretched, so d ln m/d ln V is 0.48. The net moment changes by −0.094 and +0.072 μB per formula unit."]}, "run_times": {"this_property": ["r²SCAN relaxation in a fixed cell, 3 runs (6 atoms, 11×11×11 k-mesh, spin-polarised): from 12 s (1 step) to 27 s (3 steps) on 16 vCPUs (Intel Xeon), summing to 61 s."]}}